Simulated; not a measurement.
{"formula": "TiPd5Ge", "space_group": "P4/mmm", "property": "orbital make-up of the electronic states", "method": {"name": "r²SCAN, with Löwdin's projections of the states", "program": "our DFT code", "known_error": "In our tests on 61 crystals, our DFT code and VASP agreed within 0.05 eV on a centre and 1 point on a share nine times in ten, but another choice of orbitals often changes a share by 10 to 60% of itself, and typically moves a centre by 0.1 eV, or by 0.3 for an early metal's d and 0.7 for a metal's p."}, "notes": ["Our DFT code projects the states on free atoms' orbitals, made orthogonal by Löwdin's method, and our own script averages over energy, so counts and shares are approximate.", "A shell's centre is the mean energy of the middle 80% of its filled states, over all its element's atoms, and its marks are the means around their 10% and 90% points. Its count includes its share of the bonds, so a formally empty shell has one too.", "Energies are from the Fermi level, and states are counted down to −12 eV, or −17 for Ti 3d, Ge 4s and Ge 4p. A shell may have gaps between its marks, so its centre is a mean and needn't be a level. Weight in a distant band can pull a mark far out, and the centre too.", "Densities of states are of both spins, and are converged to about 5%, except beside narrow peaks and in dips. Those at the Fermi level are averaged over about 0.1 eV, so beside a steep edge they take in its tail.", "The rest of the states lies in shells that aren't named, such as most elements' outer s, or in no orbital, as between the atoms. Most metals' empty p shells aren't projected on, so their neighbours' counts and shares take in part of that weight."], "values": {"filled_shells": {"Ti 3d": {"electrons_per_atom": 2.6, "centre_eV": -3.11, "lower_mark_eV": -5.4, "upper_mark_eV": -1.0}, "Pd 4d": {"electrons_per_atom": 9.3, "centre_eV": -3.84, "lower_mark_eV": -5.7, "upper_mark_eV": -2.0}, "Ge 4s": {"electrons_per_atom": 1.4, "centre_eV": -9.91, "lower_mark_eV": -11.1, "upper_mark_eV": -3.2}, "Ge 4p": {"electrons_per_atom": 2.8, "centre_eV": -4.44, "lower_mark_eV": -6.5, "upper_mark_eV": -1.3}}, "states_at_the_fermi_level_per_eV_per_atom": 0.3, "mean_states_per_eV_per_atom_in_ranges_from_the_fermi_level": {"−1.5 to 0 eV": 0.26, "−0.3 to 0 eV": 0.14, "0 to 0.3 eV": 0.78, "0 to 1.5 eV": 0.99}, "shares_at_the_fermi_level_percent": {"Ti 3d": 44, "Pd 4d": 28, "Ge 4p": 12, "Ge 4s": 4, "the rest": 11}, "states_at_the_fermi_level_per_eV_per_atom_of_its_element": {"Ti 3d": 0.94, "Pd 4d": 0.12, "Ge 4s": 0.089, "Ge 4p": 0.26}}, "structure": {"cell": {"a": 3.955, "c": 6.892}, "sites": [["Ti", "1a", 0, 0, 0], ["Pd", "1c", 0.5, 0.5, 0], ["Pd", "4i", 0, 0.5, 0.2764], ["Ge", "1d", 0.5, 0.5, 0.5]], "relaxed_in": "r²SCAN", "starting_structure": "a calculated one, made by putting other elements into a structure from the Materials Project or the Crystallography Open Database and relaxing it with the learned potential PET-OMat"}, "ground_state": {"method": "r²SCAN", "program": "our DFT code", "energy_above_hull_meV_per_atom": 0, "magnetic_order": "none"}, "notes_on_the_results": {"notes": ["Within 1.5 eV of the Fermi level the density of states, per eV and atom and averaged over about 0.1 eV, is highest (1.91) at +0.55 eV. It stays above half of that from +0.23 to +0.97 eV. Within 1.5 eV of the Fermi level it is lowest (0.095) at −0.30 eV."]}, "run_times": {"this_property": ["Our DFT code, r²SCAN single point with density of states (7 atoms, 405 k-points, 2,890-point k-mesh for the density of states): 24 s on 4 vCPUs (AMD EPYC)."]}}